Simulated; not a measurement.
{"formula": "MgPd2Sb", "space_group": "Fm-3m", "property": "optical response and colour of a metal", "method": {"name": "r²SCAN", "program": "dft", "known_error": "In our tests on 21 metals, its reflectance near 633 nm missed the measured one by 4 percentage points in the median, but by 19 to 28 in copper, TiN and AuAl₂, and in an earlier test by 38 in VN."}, "notes": ["The spectrum is that of independent particles, without local fields or spin–orbit coupling. The free electrons' damping isn't calculated, but taken as 0.1 eV. The transitions between bands are smeared by 0.1 eV, and their lifetimes, which would smooth peaks and dips, are left out.", "A reflectance is a flat surface's at normal incidence, and the colour is that of its mirror reflection in daylight. They and ε are means over polarisations. The film is free-standing and has that mean ε, and the sunlight is AM1.5G. The sphere is far smaller than the wavelength, and a value for a range is a mean over photon energy. The dip is the lowest clear local minimum from 390 to 750 nm, and its place is only rough.", "The lowest plasmon is taken as the first energy at which ε₁ rises through zero with an ε₂ under 2, or under 5 if that zero is sharp. The strongest peak of energy loss can lie far higher. Over 8 eV ε₁ often grazes zero, so the plasmon can be many eV wide, and another zero could have counted. Its energy hasn't been tested against measurement."], "structure": {"cell": {"a": 6.49}, "sites": [["Mg", "4a", 0, 0, 0], ["Pd", "8c", 0.25, 0.25, 0.25], ["Sb", "4b", 0.5, 0.5, 0.5]], "relaxed_in": "r²SCAN", "starting_structure": "a calculated one from the Materials Cloud three-dimensional crystals database, as copied in the data set Massive Atomic Diversity"}, "values": {"unscreened_plasma_energy_of_free_electrons_eV": 5.83, "lowest_plasmon_eV": 15.87, "interband_onset_eV": null, "reflectance_percent": {"450 nm": 48, "550 nm": 48, "633 nm": 39, "650 nm": 37}, "permittivity_at_633_nm": {"ε1": 7.6, "ε2": 12}, "dip_in_reflectance": {"wavelength_nm": 720, "reflectance_percent": 30}, "interband_ε2": {"0.5 eV": 32, "0.75 eV": 18, "1 eV": 14, "1.25 eV": 9.4, "1.5 eV": 5.0, "2 eV": 12, "3 eV": 14, "5 eV": 6.0}, "colour_CIELAB": {"L*": 74, "a*": -7, "b*": -2, "C*": 7}, "sunlight_absorbed_by_an_opaque_piece_percent": 43, "daylight_through_a_10_nm_film_percent": 27, "absorption_of_a_small_sphere_in_water_um2_per_um3": {"400 to 700 nm": 15, "700 to 1350 nm": 11}, "mean_interband_ε2_from_800_to_2500_nm": 14}, "ground_state": {"method": "r²SCAN", "program": "dft", "energy_above_hull_meV_per_atom": 31, "magnetic_order": "none"}, "notes_on_the_results": {"notes": ["The mean ε₁ first rises through zero at 1.63 eV, but with an ε₂ of 6.1 that is too damped to count as a plasmon. The lowest zero that is sharp, or has little loss, is the plasmon at 15.87 eV.", "Up to 8 eV, the mean ε₂ of the transitions between bands has local peaks of 19 at 2.3 eV and 9.8 at 6.8 eV. It is already over 1 at 0.3 eV, the lowest energy that is looked at, so no onset is given. A clear window, in which it stays under 1 just above the plasmon, is looked for only where the plasmon lies under 5 eV.", "Between 0.5 and 5 eV, a small sphere of it in water absorbs with its most prominent peak at 1.54 eV, where its cross-section for each volume is 28 μm² per μm³ and ε is −3.3 + 5.9i. By 5 eV that cross-section has risen further, to 66. The sphere's plasmon needs ε₁ near −3.5 and a small ε₂."]}, "run_times": {"this_property": ["r²SCAN single point with independent-particle optics (4 atoms, 1,024 k-points, 31 empty bands): 43 s on 4 vCPUs (AMD EPYC)."]}}